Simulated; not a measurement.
{"formula": "Ba2CoWO6", "space_group": "Fm-3m", "property": "the electronic and static permittivities, Born charges and optical vibrations at Γ", "method": {"name": "the dielectric response, starting from the crystal as relaxed in r²SCAN+D4", "program": "our DFT code", "run_in": "PBEsol+U", "as_run": ["Perturbation theory here doesn't take r²SCAN+D4 with spin, so the crystal was relaxed again in PBEsol+U, with a U of 3.32 eV on Co and 6.2 eV on W. Its cell is then 0.5% smaller, and its gap on the k-mesh is 2.15 eV."], "in_general": "Perturbation theory gives the electronic permittivity and Born charges, without dispersion corrections. Where it can't take the ground state's functional, the crystal is relaxed in another. Harmonic vibrations give the ions' part. Against measurements, r²SCAN's electronic permittivity was typically 5% off (HSE06's 2%), at worst 31% high or 66% low, and the top frequency 3%. Across 120 crystals, r²SCAN's static permittivity was typically 4% off below 20, and 21% above. Our DFT code gives the electrons' response and force constants. A repeat uses VASP. Our own scripts take slopes where VASP gives only forces or Berry phases, impose symmetry and sum rules, find the modes, and apply Gonze and Lee's formulas.", "caveats": ["In our tests on other crystals, without a U, PBEsol's electronic permittivity was typically 10% above measurement, and more at narrow gaps."]}, "notes": ["Our DFT code calculated the response to a field and the vibrations at Γ by perturbation theory in PBEsol+U, for the relaxed crystal, in its magnetic order and averaged over that order's domains."], "structure": {"cell": {"a": 8.084}, "sites": [["Ba", "8c", 0.25, 0.25, 0.25], ["Co", "4a", 0, 0, 0], ["W", "4b", 0.5, 0.5, 0.5], ["O", "24e", 0.2614, 0, 0]], "relaxed_in": "r²SCAN+D4", "starting_structure": "a measured one from the Crystallography Open Database"}, "values": {"electronic_permittivity": 5.3, "static_permittivity": 23.9, "refractive_index": 2.303, "birefringence": 0, "lowest_optical_vibration_at_Γ_in_cm⁻¹": 112, "highest_vibration_at_Γ_without_the_longitudinal_shift_in_cm⁻¹": 807, "highest_vibration_at_Γ_with_the_longitudinal_shift_in_cm⁻¹": 807}, "notes_on_the_results": {"notes": ["Perturbation theory here doesn't take r²SCAN+D4 with spin, so the crystal was relaxed again in PBEsol+U, with a U of 3.32 eV on Co and 6.2 eV on W. Its cell is then 0.5% smaller, and its gap on the k-mesh is 2.15 eV. In our tests on other crystals, without a U, PBEsol's electronic permittivity was typically 10% above measurement, and more at narrow gaps.", "Electronic permittivity ε∞, with the ions held: 5.30. Well below the gap and above the vibrations, the mean gives a refractive index of 2.303.", "Born charges in e, as means over directions: Ba +2.88, Co +2.79, W +7.36, O −2.65 (principal values −4.24, −1.86 and −1.86).", "Static permittivity, with the ions free and the cell held: 23.9. Of the 18.6 that the ions add to the mean, 6.07 comes from the vibration at 299 cm⁻¹ (kinetic energy 60% O and 38% W), 5.97 from that at 126 cm⁻¹ (55% Ba, 23% W and 15% O) and 4.95 from that at 209 cm⁻¹ (81% Co and 13% O). The polar vibrations' mean frequency, weighted by what each adds and taken over inverse squares, is 182 cm⁻¹.", "Optical vibrations at Γ, without the longitudinal shift, in cm⁻¹: 112 (×3), 115 (×3), 126* (×3), 209* (×3), 255 (×3), 299* (×3), 412 (×3), 556 (×2), 574* (×3), 807. Those marked * are infrared-active. The lowest one's kinetic energy is 100% O, and the highest one's 100% O. With the field that a long polar wave brings, the polar vibrations reach 698 cm⁻¹ at most, so the highest frequency is still the 807 of one that isn't polar."]}, "run_times": {"this_calculation": ["Our DFT code, PBEsol+U single point, 5 runs (20 atoms, spin-polarised): from 6 s (25 k-points, light settings) to 54 s (196 k-points) on 4 vCPUs (AMD EPYC), summing to 1.9 min.", "Our DFT code, PBEsol+U search for the lowest filling of the orbitals, 2 runs (20 atoms, 16 k-points, spin-polarised, light settings): 6 to 40 s each on 4 vCPUs (AMD EPYC).", "Our DFT code, PBEsol+U relaxation (20 atoms, 32 k-points, spin-polarised, 5 steps): 61 s on 4 vCPUs (AMD EPYC).", "Our DFT code, PBEsol+U single point with band energies, 2 runs (20 atoms, 196 k-points, spin-polarised): 18 s (bands at 46 k-points) and 19 s (bands at 47 k-points) on 16 vCPUs (AMD EPYC).", "Our DFT code, PBEsol+U DFPT Γ-point phonons, permittivity and Born charges with their ground state (20 atoms, 64 k-points, 128-point k-mesh for the field's response in a reduced basis, spin-polarised): 25 min on 16 vCPUs (Intel Xeon).", "Together these used 7.1 vCPU-hours."]}}